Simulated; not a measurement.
{"formula": "CrPd14Au", "space_group": "P4/mmm", "property": "orbital make-up of the electronic states", "method": {"name": "r²SCAN, with Löwdin's projections of the states", "program": "our DFT code", "known_error": "In our tests on 61 crystals, our DFT code and VASP agreed within 0.05 eV on a centre and 1 point on a share nine times in ten, but another choice of orbitals often changes a share by 10 to 60% of itself, and typically moves a centre by 0.1 eV, or by 0.3 for an early metal's d and 0.7 for a metal's p."}, "notes": ["Our DFT code projects the states on free atoms' orbitals, made orthogonal by Löwdin's method, and our own script averages over energy, so counts and shares are approximate.", "A shell's centre is the mean energy of the middle 80% of its filled states, over all its element's atoms, and its marks are the means around their 10% and 90% points. Its count includes its share of the bonds, so a formally empty shell has one too.", "Energies are from the Fermi level, and states are counted down to −12 eV, or −17 for Cr 3d. A shell may have gaps between its marks, so its centre is a mean and needn't be a level. Weight in a distant band can pull a mark far out, and the centre too.", "Densities of states are of both spins, and are converged to about 5%, except beside narrow peaks and in dips. Those at the Fermi level are averaged over about 0.1 eV, so beside a steep edge they take in its tail.", "The rest of the states lies in shells that aren't named, such as most elements' outer s, or in no orbital, as between the atoms. Most metals' empty p shells aren't projected on, so their neighbours' counts and shares take in part of that weight.", "These states are calculated without spin–orbit coupling, which would split Au 5d.", "The remaining notes are on the crystal's structure and ground state.", "r²SCAN puts the magnetic metals Cr, Fe and Co too low in energy beside many of their compounds, so one that has been made can seem unstable, most of all where that element is among its competing phases.", "r²SCAN can give a metal moments that are too large, or that the real one lacks, and can choose the wrong order."], "structure": {"cell": {"a": 5.557, "c": 7.796}, "sites": [["Cr", "1a", 0, 0, 0], ["Pd", "1b", 0, 0, 0.5], ["Pd", "1d", 0.5, 0.5, 0.5], ["Pd", "2e", 0, 0.5, 0.5], ["Pd", "2f", 0, 0.5, 0], ["Pd", "8r", 0.2468, 0.2468, 0.2493], ["Au", "1c", 0.5, 0.5, 0]], "relaxed_in": "r²SCAN", "starting_structure": "a calculated one from the Alexandria database"}, "values": {"filled_shells": {"Cr 3d": {"electrons_per_atom": 4.7, "centre_eV": -1.96, "lower_mark_eV": -4.2, "upper_mark_eV": -0.3}, "Pd 4d": {"electrons_per_atom": 9.3, "centre_eV": -2.54, "lower_mark_eV": -4.6, "upper_mark_eV": -0.5}, "Au 5d": {"electrons_per_atom": 9.7, "centre_eV": -4.22, "lower_mark_eV": -5.5, "upper_mark_eV": -1.3}}, "states_at_the_fermi_level_per_eV_per_atom": 1.39, "mean_states_per_eV_per_atom_in_ranges_from_the_fermi_level": {"−1.5 to 0 eV": 1.75, "−0.3 to 0 eV": 1.71, "0 to 0.3 eV": 1.03, "0 to 1.5 eV": 0.45}, "shares_at_the_fermi_level_percent": {"Pd 4d": 86, "Cr 3d": 8, "Au 5d": 1, "the rest": 5}, "states_at_the_fermi_level_per_eV_per_atom_of_its_element": {"Cr 3d": 1.8, "Pd 4d": 1.36, "Au 5d": 0.3}}, "ground_state": {"method": "r²SCAN", "program": "our DFT code", "energy_above_hull_meV_per_atom": 7, "magnetic_order": "ferrimagnetic"}, "notes_on_the_results": {"notes": ["Within 1.5 eV of the Fermi level the density of states, per eV and atom and averaged over about 0.1 eV, is highest (1.99) at −1.45 eV. Within 1.5 eV of the Fermi level it is lowest (0.26) at +0.65 eV."]}, "run_times": {"this_property": ["Our DFT code, r²SCAN single point with density of states (16 atoms, 245 k-points, 1,296-point k-mesh for the density of states, spin-polarised): 2.5 min on 16 vCPUs (Intel Xeon)."]}}